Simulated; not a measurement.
{"formula": "Ba2CoMoO6", "space_group": "Fm-3m", "property": "Bader charges", "method": {"name": "r²SCAN+U (U = 2.3 eV on Co and 2.7 eV on Mo), with Bader's analysis of the density", "program": "our DFT code", "known_error": "In our tests on over 100 crystals, our DFT code's and VASP's mean charges of an element differed by 0.01 e in the median, and by about 0.3 e at most, in perchlorates, where our DFT code's match a calculation with all the electrons."}, "notes": ["A Bader charge is not an oxidation state: in a salt it's usually smaller, and in an alloy it also counts how the atoms share the space.", "Our own script averages the atoms' charges, and gives any maximum of the density on a bond between two like atoms of a non-metal or metalloid to those atoms.", "The remaining notes are on the crystal's structure and ground state.", "In our tests on oxides, the gap in r²SCAN with a U missed measured ones by 0.5 eV on average, and was about as often too wide as too narrow.", "r²SCAN+U can choose the wrong magnetic order, or give one to a crystal that really has none."], "values": {"mean_charges_e": {"Ba": 1.6, "Co": 1.44, "Mo": 2.86, "O": -1.25}, "mean_basin_volumes_Å3": {"Ba": 21.0, "Co": 9.1, "Mo": 8.3, "O": 12.3}}, "structure": {"cell": {"a": 8.104}, "sites": [["Ba", "8c", 0.25, 0.25, 0.25], ["Co", "4a", 0, 0, 0], ["Mo", "4b", 0.5, 0.5, 0.5], ["O", "24e", 0.2623, 0, 0]], "relaxed_in": "r²SCAN+U (U = 2.3 eV on Co and 2.7 eV on Mo)", "starting_structure": "a measured one from the Crystallography Open Database"}, "ground_state": {"method": "r²SCAN+U", "program": "our DFT code", "energy_above_hull_meV_per_atom": 0, "magnetic_order": "antiferromagnetic"}, "run_times": {"this_property": ["Our DFT code, r²SCAN+U single point with Bader charges (20 atoms, 200 k-points, spin-polarised): 39 s on 16 vCPUs (AMD EPYC)."]}}